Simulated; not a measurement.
{"formula": "NaErO2", "space_group": "R-3m", "property": "band gap", "method": {"name": "HSE06, without phonons or spin–orbit coupling", "program": "our DFT code"}, "notes": ["Real 4f levels can lie within the gap, and absorb light below it.", "The remaining notes are on the crystal's structure and ground state.", "A real form can lie above another if it is made at high pressure or temperature. DFT can also misrank two forms, as r²SCAN puts rutile above anatase, and hcp Co above bcc.", "Er is calculated as trivalent, with its 4f electrons held in the core, so their moment and levels are left out. Its PAW file is pslibrary's, regenerated with an added f projector that was set by agreement with VASP."], "caution": "The crystal's structure or ground state is in some doubt; see the notes after the results.", "structure": {"cell": {"a": 3.356, "c": 16.444}, "sites": [["Na", "3a", 0, 0, 0], ["Er", "3b", 0, 0, 0.5], ["O", "6c", 0, 0, 0.2371]], "relaxed_in": "r²SCAN", "starting_structure": "a measured one from the Crystallography Open Database"}, "values": {"band_gap_eV": 5.88, "gap_type": "direct", "valence_top_at": "Γ", "conduction_bottom_at": "Γ", "least_direct_gap_eV": 5.88}, "ground_state": {"method": "r²SCAN", "program": "our DFT code", "energy_above_hull_meV_per_atom": 6, "band_gap_eV": 5.01, "magnetic_order_without_4f_moments": "none"}, "notes_on_the_results": {"notes": ["The remaining notes are on the crystal's structure and ground state.", "The crystal lies 6 meV per atom above another structure of this formula, a measured one (COD 1533712) in space group C2/c."], "on_the_method": {"known_error": "In our tests on crystals other than halides to which it gave 4 to 6 eV, HSE06 missed 14 measured band gaps by 0.4 eV on average, nearly always too narrow, and 28 edges of absorption by as much, either way."}}, "run_times": {"this_property": ["Our DFT code, HSE06 single point with band energies (4 atoms, 108 k-points, bands at 3 k-points): 16 s on 16 vCPUs (AMD EPYC)."]}}